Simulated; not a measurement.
{"title": "On fluorinated monoclinic ZrO₂(-111), with 18.0 F per nm², one Zr atom takes 1 HCOO in exchange for the surface's halide", "sort": "ligand exchange", "process": "A model of a step in thermal atomic layer etching. Materials and reagents are varied systematically, so this pair needn't be a known or workable etch.", "surface": "fluorinated monoclinic ZrO₂(-111), with 18.0 F per nm². The reacting atom is one of the top Zr atoms, chosen for its bonds to F. As prepared it has 5 F and 3 O as neighbours, of which 1 F is terminal. But the starting surface here is a rebuilt form that a search found, 0.85 eV below the prepared one in r²SCAN+rVV10, in which the Zr atom has already come out onto the surface, 6.4 Å from its site, and has 6 F as neighbours. An O and an F have also traded sites 8 Å from that atom, which gives 0.2 eV of that gain.", "notation": "Each energy is that of its equation's right side less the left, so it's negative where energy is released. What isn't in square brackets is a gas.", "series": [{"series": "On fluorides and fluorinated surfaces, a metal atom takes 1 HCOO in exchange for the surface's halide", "what_changes": "the surface", "here": "fluorinated monoclinic ZrO₂(-111), with 18.0 F per nm²"}, {"series": "On fluorinated monoclinic ZrO₂(-111), with 18.0 F per nm², one Zr atom takes 1 of an anionic ligand in exchange for the surface's halide", "what_changes": "the ligand", "here": "HCOO"}, {"series": "On fluorinated monoclinic ZrO₂(-111), with 18.0 F per nm², one Zr atom takes one HCOO after another", "what_changes": "their number", "here": 1}], "method": {"slab": "The slab was cut from the bulk crystal, with 3 trilayers, of which the lowest is held. Some of the top layer's O were each exchanged for two F, at places that were sought with the learned potential PET-MAD and ranked in r²SCAN+rVV10. That layer is an oxyfluoride, with about a quarter of the F below the surface. Its back has the same ending, which is held too. For this record DFT relaxed all but the 48 held atoms of the slab's 132 (Zr₃₆O₄₈F₄₈), in a periodic cell of 11.97 by 12.18 Å at 114° (1.33 nm²) that is 30 Å high.", "dft": "Plane-wave PAW DFT in our DFT code, with a cutoff of 570 eV (around which the plane waves fade out), the Γ point alone, Gaussian smearing of 0.02 eV and a dipole correction. Each gas is one molecule in a box, at the same cutoff. Structures were converged on r²SCAN+rVV10's own forces, to 0.03 eV/Å unless a doubt says otherwise, by our optimiser, in which a learned potential only chooses the next point. Each energy is then a single point with a search for lower electronic states, magnetic ones included. The values in HSE06-D3(BJ), rev-vdW-DF2, RPBE and ωB97M-V are such single points on r²SCAN+rVV10's structures, and not those methods' own minima or saddles. RPBE has no dispersion term, so can put a state that dispersion binds, as it does a large adsorbed molecule, far too high.", "search": "Each changed surface was searched with the potential PET-MAD-S 1.6, learned from r²SCAN without spin, with D3(BJ) added, in 624 to 768 relaxations from random starts, short hot dynamics, ligands placed anew and hops of anions. Only forms in which every ligand is whole and bonded to the reacting atom, and no other metal atom has moved by over 1.6 Å, were counted. Those counts include a deeper search, from new starts and with more moves of anions, for the starting surface, the surface with 1 HCOO on its Zr atom and 1 F fewer and the surface without its Zr atom and 4 F. The prepared surface stays the start unless DFT puts another form over 0.1 eV lower. A further search began from a form of the state before that DFT had relaxed. The vacancy was also searched without the limit on moves, which found nothing over 0.1 eV below the given form. More starts were then made from these states' forms and their relatives' (with other ligands, or more or fewer, on this slab or a like one), and most were first relaxed and ranked with a second learned potential. Such a start led DFT to the given form of [the starting surface], [the surface with 1 HCOO on its Zr atom and 1 F fewer] and [the surface without its Zr atom and 4 F]. This record's counts and times leave out that ranking, and the starts that weren't kept. Molecules' shapes and spins were searched with the learned potential OrbMol-v2. DFT relaxed the lowest one or few of each, and its own lowest is given. A lower form may exist."}, "known_errors": ["This sort missed our check against the temperatures at which chlorosilanes and TiCl₄ begin to etch fluoride powders, which tests only an order. Over 17 cases, the energy of an atom's whole removal from one flat face in r²SCAN+rVV10 put 28 of 38 like pairs (74%) in the measured order, where the mark was 75% and chance gives 50%. Those cases rest on seven slabs, and no other ligand or sort of surface was tested.", "A search with twice the effort and another seed led DFT to a form of one of the changed surfaces over 0.1 eV lower in 11 of 46 repeated cases (by up to 1.33 eV). Those repeats were made without any deeper search. On halides, slabs with 1.5 to 2.1 times the atoms changed 12 cases' energies by 0.076 eV on average (2.1% of their mean size), and by at most 0.22. VASP, on the same structures and where it found the same total moments, changed 26 cases' energies by 0.035 eV on average (1.3% of their mean size), and by at most 0.18. A finer k-mesh changed 24 cases' energies by 0.007 eV on average (0.2% of their mean size), and by at most 0.08.", "With two or more ligands on the atom, one search alone can miss a far lower form. ", "Molecules and crystals passed our check of the changes between like cases, against measured or tabulated enthalpies, which include the vibrations that these energies lack. r²SCAN+rVV10's mean errors, with their shares of the enthalpies' mean size, were 0.17 eV (5%) for 19 sublimations of halides, 0.10 eV (9%) for 13 gaseous dimers and adducts, 0.31 eV (33%) for 9 gas reactions that each exchange two to four F for Cl (half of it from InF₃ alone) and 0.33 eV (35%) for 4 reactions that form gaseous acetylacetonates. In the first two groups its values mostly lie above the enthalpies. On r²SCAN+rVV10's structures the four shares were 4, 8, 50 and 52% in HSE06-D3(BJ); 11, 10, 39 and 46% in rev-vdW-DF2; 43, 42, 41 and 53% in RPBE; 4, 5, 35 and 24% in ωB97M-V.", "Energies are electronic ones, extrapolated to no smearing, with no zero-point, thermal or entropy terms and no spin–orbit coupling. They hold for this slab and coverage, and the slab's size wasn't varied for this case.", "These are differences between minima. No barrier was calculated, nor any decomposition of the ligands, and each gas is the one written molecule, though some would condense or form larger ones."], "doubts": ["Some of these results are doubtful; see the notes after them."], "values": [{"quantity": "energy to take up the last ligand from its acid", "definition": "[the starting surface] + HCOOH → [the surface with 1 HCOO on its Zr atom and 1 F fewer] + HF", "eV": {"r²SCAN+rVV10": -0.51, "HSE06-D3(BJ)": -0.55, "rev-vdW-DF2": -0.29, "RPBE": 0.82, "ωB97M-V": -0.66}, "agreement": "The 4 methods with dispersion agree on the sign, and span 0.37 eV, or 73% of r²SCAN+rVV10's value. RPBE, without dispersion, has the opposite sign to r²SCAN+rVV10."}, {"quantity": "energy for the atom to leave with its ligands", "definition": "[the surface with 1 HCOO on its Zr atom and 1 F fewer] → [the surface without its Zr atom and 4 F] + ZrF₃(HCOO)", "eV": {"r²SCAN+rVV10": 3.38, "HSE06-D3(BJ)": 3.25, "rev-vdW-DF2": 2.68, "RPBE": 0.51, "ωB97M-V": 3.57}, "agreement": "The 4 methods with dispersion agree on the sign, and span 0.89 eV, or 26% of r²SCAN+rVV10's value. RPBE, without dispersion, has the same sign as r²SCAN+rVV10."}, {"quantity": "energy for the atom to leave as its plain halide", "definition": "[the starting surface] → [the surface without its Zr atom and 4 F] + ZrF₄", "eV": {"r²SCAN+rVV10": 2.66, "HSE06-D3(BJ)": 2.46, "rev-vdW-DF2": 2.09, "RPBE": 0.89, "ωB97M-V": 2.71}, "agreement": "The 4 methods with dispersion agree on the sign, and span 0.62 eV, or 23% of r²SCAN+rVV10's value. RPBE, without dispersion, has the same sign as r²SCAN+rVV10."}, {"quantity": "energy of the whole removal from this site", "definition": "[the starting surface] + HCOOH → [the surface without its Zr atom and 4 F] + ZrF₃(HCOO) + HF", "eV": {"r²SCAN+rVV10": 2.87, "HSE06-D3(BJ)": 2.7, "rev-vdW-DF2": 2.38, "RPBE": 1.33, "ωB97M-V": 2.91}, "agreement": "The 4 methods with dispersion agree on the sign, and span 0.53 eV, or 18% of r²SCAN+rVV10's value. RPBE, without dispersion, has the same sign as r²SCAN+rVV10."}], "notes": ["With 1 HCOO, 1 of the surface's own O has changed site. That state's energy includes this, on which the methods can differ much.", "With 1 HCOO, the Zr atom has moved 6.7 Å from its place in the rebuilt surface."], "states": {"about": "All of these are r²SCAN+rVV10's, unless a key names another method. An atom's number is its place in the cell, and a bonded neighbour is any atom within about 1.3 times the sum of the covalent radii. A slab's gap and edges are those of the whole thin slab at its k-points, surface states and underside included, so they aren't the material's own. Where a molecule has no bound empty level, its LUMO is a state of its box. The dipole is the whole cell's, and is positive where its positive end is on top. Numbers differ from state to state. Positions are those of the reacting atom, its ligands and their bonded neighbours, or of the atoms around a vacancy, with the vacuum along +z.", "each": [{"state": "the starting surface", "formula": "Zr₃₆O₄₈F₄₈", "other_starts_relaxed_by_dft_lie_higher_by_eV": [0.19, 0.33, 0.33, 0.37, 0.37, 0.43, 0.43, 0.85], "bonded_neighbours_Å": {"Zr112": "F128 1.89, F131 1.89, F95 1.90, F124 2.22, F130 2.22, F127 2.24"}, "bonds_that_tie_it_to_the_surface_Å": {"Zr112": [2.22, 2.22, 2.24]}, "bader_charges_e": {"Zr112": 2.82}, "gap_eV": {"r²SCAN+rVV10": 4.6, "HSE06-D3(BJ)": 5.74}, "band_edges_from_the_vacuum_eV": {"r²SCAN+rVV10": {"highest_filled": -9.79, "lowest_empty": -5.18}, "HSE06-D3(BJ)": {"highest_filled": -10.65, "lowest_empty": -4.91}}, "dipole_e_Å": -0.2, "positions_Å": "F95 0.27 -3.77 18.82; Zr112 -0.48 -2.16 18.16; F124 -1.20 -0.70 16.65; F127 0.88 -2.41 16.40; F128 -1.99 -1.82 19.26; F130 -1.85 -3.40 16.92; F131 0.73 -0.84 18.77"}, {"state": "the surface with 1 HCOO on its Zr atom and 1 F fewer", "formula": "Zr₃₆CHO₅₀F₄₇", "other_starts_relaxed_by_dft_lie_higher_by_eV": [0.25, 0.3, 0.59, 0.68, 0.95, 0.96, 1.2, 1.2, 1.2], "bonded_neighbours_Å": {"Zr112": "F101 1.88, F129 1.88, F131 2.06, F125 2.19, F128 2.20, O134 2.13"}, "bonds_that_tie_it_to_the_surface_Å": {"Zr112": [2.06, 2.19, 2.2]}, "ligands'_bonds_to_metal_atoms_Å": ["HCOO: O132–Zr98 2.54, O132–Zr107 2.24, O134–Zr112 2.13"], "rise_from_its_starting_place_Å": -0.08, "bader_charges_e": {"Zr112": 2.83, "O132": -1.28, "O134": -1.25, "sum over the ligands": -0.66}, "gap_eV": {"r²SCAN+rVV10": 4.54, "HSE06-D3(BJ)": 5.68}, "band_edges_from_the_vacuum_eV": {"r²SCAN+rVV10": {"highest_filled": -9.29, "lowest_empty": -4.75}, "HSE06-D3(BJ)": {"highest_filled": -10.16, "lowest_empty": -4.48}}, "dipole_e_Å": 0.09, "positions_Å": "Zr98 -4.22 5.47 14.27; F101 -5.09 0.41 19.15; Zr107 -4.45 2.07 14.59; Zr112 -5.95 1.70 18.08; F125 -6.70 3.13 16.60; F128 -4.58 1.14 16.45; F129 -7.18 2.43 19.30; F131 -7.22 0.45 17.04; O132 -4.00 3.70 16.07; C133 -3.93 3.92 17.31; O134 -4.47 3.22 18.20; H135 -3.37 4.81 17.63"}, {"state": "HCOOH", "formula": "CH₂O₂", "bonded_neighbours_Å": {"H1": "O2 0.97"}, "bader_charges_e": {"H1": 0.59, "O4": -1.21}}, {"state": "HF", "formula": "HF", "bonded_neighbours_Å": {"H1": "F2 0.92"}, "bader_charges_e": {"H1": 0.72, "F2": -0.72}}, {"state": "the surface without its Zr atom and 4 F", "formula": "Zr₃₅O₄₈F₄₄", "other_starts_relaxed_by_dft_lie_higher_by_eV": [0.06, 0.09, 0.1, 0.12, 0.15, 1.17, 1.21, 1.3, 1.33, 1.37], "bonded_neighbours_Å": {"F123": "Zr105 1.89", "F126": "Zr111 1.89", "F121": "Zr102 1.89", "Zr105": "F123 1.89, F99 2.23, O92 2.12, O109 2.15, O89 2.19, O86 2.23, O79 2.25", "F124": "Zr106 1.90", "Zr112": "F127 1.88, F117 2.12, F100 2.24, F114 2.41, O85 2.06, O109 2.15, O89 2.16", "Zr106": "F124 1.90, F119 2.19, O88 2.11, O108 2.13, O85 2.16, O91 2.25, O80 2.30"}, "gap_eV": {"r²SCAN+rVV10": 4.55, "HSE06-D3(BJ)": 5.69}, "dipole_e_Å": 0.01, "positions_Å": "Zr105 8.45 9.46 14.56; Zr106 14.61 13.20 14.60; Zr112 11.37 10.92 15.24; F121 5.50 10.90 16.69; F123 8.24 9.57 16.44; F124 14.81 12.93 16.47; F126 4.81 7.33 17.01"}, {"state": "ZrF₃(HCOO)", "formula": "ZrCHO₂F₃", "bonded_neighbours_Å": {"Zr1": "F4 1.89, F2 1.89, F3 1.90, O5 2.20, O7 2.25, C6 2.57"}, "bader_charges_e": {"Zr1": 2.74, "F2": -0.68, "F3": -0.69, "F4": -0.68, "O5": -1.24, "O7": -1.24}, "homo_lumo_gap_eV": {"r²SCAN+rVV10": 6.07, "HSE06-D3(BJ)": 7.46}, "positions_Å": "Zr1 8.88 9.13 7.71; F2 8.19 10.62 6.76; F3 9.30 9.86 9.42; F4 10.55 8.53 7.06; O5 7.53 7.74 8.75; C6 7.18 7.20 7.66; O7 7.66 7.62 6.57; H8 6.46 6.38 7.67"}, {"state": "ZrF₄", "formula": "ZrF₄", "bonded_neighbours_Å": {"Zr1": "F5 1.90, F3 1.90, F2 1.90, F4 1.90"}, "bader_charges_e": {"Zr1": 2.75, "F5": -0.69}}]}, "notes_on_the_results": {"doubts": ["In the surface with 1 HCOO on its Zr atom and 1 F fewer, 5 atoms that lay over 6 Å from the site have moved by over 0.9 Å, so its energy includes a wider rearrangement, and may depend on the cell."]}, "run_times": ["r²SCAN+rVV10 relaxation in our DFT code, with the learned potential PET-MAD choosing the steps, 40 runs (127 to 135 atoms): 41 to 286 s each on 16 vCPUs (AMD EPYC, AMD EPYC 9755, Intel Xeon).", "r²SCAN+rVV10 single point in our DFT code, with a search for lower electronic states, 40 runs (127 to 135 atoms): 79 to 383 s each on 16 vCPUs (AMD EPYC, AMD EPYC 9755, Intel Xeon).", "search for low forms with the learned potential PET-MAD and D3(BJ), 9 runs (127 to 135 atoms): 1,317 to 5,855 s each on 16 vCPUs (AMD EPYC, Intel Xeon).", "search for low forms with the learned potential PET-MAD and D3(BJ), 2 runs (132 atoms): 2,909 to 4,368 s each on 32 vCPUs (AMD EPYC, Intel Xeon).", "rev-vdW-DF2 single point in our DFT code, with a search for lower electronic states, 4 runs (127 to 135 atoms): 92 to 159 s each on 16 vCPUs (AMD EPYC 9755).", "RPBE single point in our DFT code, with a search for lower electronic states, 4 runs (127 to 135 atoms): 79 to 119 s each on 16 vCPUs (AMD EPYC 9755).", "HSE06-D3(BJ) single point in our DFT code, with a search for lower electronic states, 4 runs (127 to 135 atoms): 18 to 26 s each on one H100.", "ωB97M-V single point in our DFT code, with a search for lower electronic states, 4 runs (127 to 135 atoms): 46 to 68 s each on one H100.", "search for a molecule's low forms with the learned potential OrbMol-v2, 4 runs (2 to 8 atoms): 11 to 20 s each on 8 vCPUs (AMD EPYC, Intel Xeon).", "r²SCAN+rVV10 relaxation of a molecule in our DFT code, with the learned potential OrbMol-v2 choosing the steps, 4 runs (2 to 8 atoms): 12 to 23 s each on 16 vCPUs (AMD EPYC).", "r²SCAN+rVV10 single point of a molecule in our DFT code, with a search for lower electronic states, 4 runs (2 to 8 atoms): 32 to 150 s each on 8 vCPUs (AMD EPYC, Intel Xeon).", "rev-vdW-DF2 single point of a molecule in our DFT code, with a search for lower electronic states, 4 runs (2 to 8 atoms): 18 to 57 s each on 8 vCPUs (AMD EPYC, Intel Xeon).", "RPBE single point of a molecule in our DFT code, with a search for lower electronic states, 4 runs (2 to 8 atoms): 9 to 31 s each on 8 vCPUs (AMD EPYC, Intel Xeon).", "HSE06-D3(BJ) single point of a molecule in our DFT code, with a search for lower electronic states, 2 runs (2 to 5 atoms): 19 to 28 s each on 8 vCPUs (AMD EPYC).", "ωB97M-V single point of a molecule in our DFT code, with a search for lower electronic states, 2 runs (2 to 5 atoms): 66 to 72 s each on 8 vCPUs (AMD EPYC).", "HSE06-D3(BJ) single point of a molecule in our DFT code, with a search for lower electronic states (8 atoms): 54 s on 16 vCPUs (Intel Xeon).", "ωB97M-V single point of a molecule in our DFT code, with a search for lower electronic states (8 atoms): 166 s on 16 vCPUs (Intel Xeon).", "HSE06-D3(BJ) single point of a molecule in our DFT code, with a search for lower electronic states (5 atoms): 12 s on one H200.", "ωB97M-V single point of a molecule in our DFT code, with a search for lower electronic states (5 atoms): 14 s on one H200."]}